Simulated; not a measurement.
{"formula": "I", "space_group": "Cmce", "property": "phonon spectrum", "method": {"name": "harmonic phonons by finite displacements in r²SCAN+rVV10", "program": "Our DFT code for the forces and phonopy 4.13 for the interpolation, with our own scripts for the force constants and sums", "known_error": "In our tests of r²SCAN, 11 of 136 crystals with a measured structure had an imaginary mode, and in 7 crystals whose lowest mode was at 20i to 73i cm⁻¹, VASP's lay within 9 cm⁻¹ of it."}, "notes": ["The force constants are from frozen waves at 6 distinct wavevectors, on a superlattice that is at least 8 Å across.", "The zone's boundary is listed only where a wave doubles the cell.", "An element's Born charges are left out, though with three or more atoms in the cell they can raise longitudinal modes near Γ.", "The low modes, which move whole molecules or free atoms against one another, weren't tested against measurement.", "The dispersion's lines are in the reciprocal axes of the conventional cell, and run from Γ up to the wave that doubles the primitive cell. A point with * is interpolated, which is least sure for the lowest branches, and can make a real mode imaginary. On a superlattice under 10 Å across, a low mode with * can be off by half or more, as one was in our test of HfVGe.", "A negative frequency is an imaginary one.", "Wavevectors q are in the reciprocal axes of the conventional cell.", "The values leave out spin–orbit coupling.", "The remaining notes are on the crystal's structure and ground state.", "With spin–orbit coupling a gap in r²SCAN+rVV10 is usually too narrow, so it needn't be nearer the real one than the gap without."], "caution": "Some of these results are doubtful; see the notes after them.", "structure": {"cell": {"a": 7.337, "b": 4.545, "c": 9.757}, "sites": [["I", "8f", 0, 0.1622, 0.1207]], "relaxed_in": "r²SCAN+rVV10", "starting_structure": "a measured one from the Crystallography Open Database"}, "values": {"has_imaginary_modes": true, "most_imaginary_frequency_cm-1": -34, "most_imaginary_at": "Γ", "highest_frequency_cm-1": 174, "optical_frequencies_at_gamma_cm-1": [-34, 33, 40, 63, 67, 82, 92, 161, 174], "frequencies_at_zone_boundary_cm-1": {"q = (1, 0, 0)": [-14, 25, 34, 56, 58, 62, 63, 72, 86, 94, 161, 168], "q = (0, 0, 1/2)": [16, 16, 32, 32, 54, 54, 55, 55, 93, 93, 163, 163], "q = (1/2, 1/2, 0)": [29, 29, 47, 47, 58, 58, 68, 68, 79, 79, 159, 159], "q = (1/2, 1/2, 1/2)": [30, 30, 45, 45, 60, 60, 68, 68, 72, 72, 162, 162], "q = (1, 0, 1/2)": [41, 41, 56, 56, 58, 58, 68, 68, 91, 91, 160, 160]}, "dispersion_cm-1": {"(ζ, 0, 0)": {"ζ = 0": [-34, 0, 0, 0, 33, 40, 63, 67, 82, 92, 161, 174], "ζ = 1/4*": [-32, 9, 13, 21, 37, 44, 64, 66, 83, 92, 161, 173], "ζ = 1/2*": [-26, 17, 24, 39, 47, 52, 64, 67, 84, 93, 161, 171], "ζ = 3/4*": [-18, 23, 31, 52, 55, 59, 63, 70, 85, 94, 161, 169], "ζ = 1": [-14, 25, 34, 56, 58, 62, 63, 72, 86, 94, 161, 168]}, "(0, ζ, 0)": {"ζ = 0": [-34, 0, 0, 0, 33, 40, 63, 67, 82, 92, 161, 174], "ζ = 1/4*": [-11, 19, 30, 36, 37, 48, 60, 64, 86, 86, 158, 169], "ζ = 1/2*": [34, 38, 38, 45, 61, 64, 64, 64, 77, 79, 157, 161], "ζ = 3/4*": [26, 42, 42, 52, 53, 56, 63, 69, 87, 88, 159, 164], "ζ = 1": [-14, 25, 34, 56, 58, 62, 63, 72, 86, 94, 161, 168]}, "(0, 0, ζ)": {"ζ = 0": [-34, 0, 0, 0, 33, 40, 63, 67, 82, 92, 161, 174], "ζ = 1/8*": [-28, 4, 12, 14, 30, 43, 62, 66, 84, 92, 161, 173], "ζ = 1/4*": [8, 8, 25, 26, 28, 47, 61, 64, 87, 94, 161, 170], "ζ = 3/8*": [12, 21, 26, 31, 44, 51, 58, 60, 91, 94, 161, 167], "ζ = 1/2": [16, 16, 32, 32, 54, 54, 55, 55, 93, 93, 163, 163]}}, "density_of_states": {"bin_width_cm-1": 10, "percent_of_modes": [1, 2, 8, 12, 11, 12, 20, 5, 9, 3, 0, 0, 0, 0, 0, 5, 11, 1], "percent_imaginary": 1.0}, "mean_frequency_cm-1": null, "zero_point_energy_meV_per_atom": null, "vibrational_entropy_J_per_K_mol_atoms": null, "isochoric_heat_capacity_J_per_K_mol_atoms": null}, "measured": ["The measured heat capacity is 27.2 J/(K·mol of atoms), at 298 K (quoted by the CRC Handbook of Chemistry and Physics, 2000).", "The measured standard entropy is 58.05 J/(K·mol of atoms), at 298 K (quoted by the CRC Handbook of Chemistry and Physics, 2000).", "A measured heat capacity is at constant pressure, and so tends to lie above one at constant volume. It also includes any share of the spins and of the conduction electrons.", "A measured entropy includes any share of the spins and of the conduction electrons, and what expansion adds, which a value at a fixed volume leaves out.", "Measured: highest zone-centre phonon 189.7 cm⁻¹ (Raman spectroscopy).", "Measured: highest zone-centre phonon 189.3 cm⁻¹ (Raman spectroscopy)."], "ground_state": {"method": "r²SCAN+rVV10", "program": "our DFT code", "energy_above_hull_meV_per_atom": 0, "magnetic_order": "none"}, "notes_on_the_results": {"notes": ["There are imaginary modes at 2 of the 6 wavevectors that were calculated. The lowest calculated mode is 34i cm⁻¹ at Γ. It moves the atoms mostly along b. So the crystal would distort at 0 K, unless zero-point motion prevents it. Heat can make such a structure stable, which harmonic phonons can't show.", "The sums over the modes don't count as values, since they need every mode to be real. With every imaginary mode, which is 1.0% of all, taken as a real one of the same size, the sums over the zone give a mean frequency of 72 cm⁻¹, a zero-point energy of 13.5 meV per atom, and at 298 K an entropy of 55.9 and a heat capacity of 24.6 J/(K·mol of atoms). The lowest gap in the spectrum runs from 94 to 156 cm⁻¹.", "The remaining notes are on the crystal's structure and ground state.", "Learned potentials relaxed some other structures of this formula and put them higher, and DFT didn't calculate them, so one may still be lower.", "In our tests on crystals of molecules, so narrow a gap in r²SCAN+rVV10 was typically 25 to 40% narrower than HSE06's, which may itself be too narrow."]}, "run_times": {"this_property": ["Our DFT code, r²SCAN+rVV10 single point, 5 runs (4 atoms, 192 k-points): 17 to 32 s each on 4 vCPUs (Intel Xeon), summing to 2.1 min.", "Our DFT code, r²SCAN+rVV10 single point, 12 runs (8 atoms, 96 k-points): 10 to 22 s each on 16 vCPUs, summing to 3.0 min.", "phonopy, phonon spectrum and thermal properties from given force constants (4 atoms): 1 s on 4 vCPUs (AMD EPYC).", "phonopy, phonon density of states from given force constants (4 atoms): 1 s on 4 vCPUs (AMD EPYC).", "phonopy, phonon dispersion from given force constants (4 atoms): 1 s on 4 vCPUs (AMD EPYC).", "Together these used 57 vCPU-minutes."]}}